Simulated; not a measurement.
{"material": "amorphous In₂O₃ on 4H-SiC", "family": "amorphous insulators on GaN and silicon carbide", "design": {"channel": "4H-SiC", "host": "In", "guest": null, "share": 0.4, "nitrogen": 0}, "what": "one cell of amorphous In₂O₃", "formula": "In46O69", "method": "Quenched from the melt with the learned potential PET-MAD, which also gave the vibrations, and relaxed with its cell in r²SCAN (our DFT code). The gap with vibrations is from one snapshot, so its difference from the gap at rest is noisy. A gap is at Γ. It passes over one filled level for every 20 anions, and up to as many empty ones that are spread over fewer than ten atoms. The optical permittivity is from r²SCAN in VASP.", "check_against_measurements": {"summary": "Barriers for holes were compared with 18 photoemission values from three groups, mostly of simple oxides on GaN. A change of insulator within one group's values was 0.63 eV off, against 1.03 eV for predicting no change, but among the metal oxides alone it was hardly better than predicting no change. Barriers for electrons failed the same check (1.6 eV off, no better than no change), and oxynitrides, the interface's own dipole and the other properties are unchecked.", "properties": {"barrier for holes": {"bar": "missed, with an error in a change of 0.63 eV, where 0.5 was allowed and predicting no change gives 1.03", "least_change_taken_as_resolved": "0.65 eV"}}, "failed": {"barrier for electrons": "an error in a change of 1.63 eV, against a bar of 0.50 and 1.60 for predicting no change"}}, "caveats": ["The hybrid's gaps of these glasses can miss those of real films by about 2 eV either way. Silica's is 9.9 eV against a measured 8.9 (Afanas'ev and Stesmans, 2000), and MgO's barriers on GaN are 2.3 eV for holes and 0.1 for electrons, against a measured 1.2 and 2.8 (Supardan and colleagues, 2019)."], "caution": "Some of these results are doubtful; see the notes after them.", "quench_ps": 14.4, "partly_crystallised": false, "density_g_cm3": 6.962, "optical_permittivity_zz": 4.854, "gap_ev": {"r2scan": 1.099, "hse06": 2.036, "dielectric_dependent_pbe0": 2.359, "dielectric_dependent_pbe0_with_vibrations": 2.254}, "cations": {"In": {"anions_around": 5.587, "median_bond_angstrom": 2.17}}, "largest_force_left_ev_angstrom": 0.017, "structure_from_learned_potential": {"lattice_angstrom": [[11.521, 0.0, 0.0], [0.0, 11.521, 0.0], [0.0, 0.0, 11.521]], "sites_fractional": [["O", 0.4662, 0.1421, 0.766], ["In", 0.4404, 0.99, 0.3851], ["O", 0.6465, 0.951, 0.7093], ["O", 0.3711, 0.6825, 0.0644], ["In", 0.9697, 0.4176, 0.9345], ["O", 0.1588, 0.8662, 0.5084], ["In", 0.3232, 0.0492, 0.093], ["In", 0.1982, 0.6183, 0.0705], ["In", 0.8692, 0.665, 0.439], ["O", 0.4905, 0.8184, 0.3703], ["O", 0.2151, 0.9188, 0.0086], ["In", 0.8874, 0.9531, 0.3237], ["O", 0.0186, 0.6736, 0.5458], ["In", 0.0358, 0.9264, 0.0611], ["O", 0.705, 0.9416, 0.2865], ["In", 0.9947, 0.6925, 0.8563], ["In", 0.6539, 0.7681, 0.2493], ["In", 0.2403, 0.8583, 0.8416], ["O", 0.8645, 0.8747, 0.4949], ["In", 0.9027, 0.1713, 0.1078], ["O", 0.4454, 0.8984, 0.8739], ["O", 0.8324, 0.539, 0.2983], ["O", 0.9193, 0.2396, 0.7505], ["O", 0.2809, 0.3713, 0.4419], ["O", 0.6618, 0.4432, 0.1102], ["In", 0.8975, 0.1595, 0.5839], ["O", 0.1436, 0.4345, 0.9874], ["O", 0.357, 0.4039, 0.7632], ["In", 0.0388, 0.1186, 0.818], ["O", 0.0821, 0.1369, 0.5129], ["O", 0.8556, 0.1119, 0.4138], ["In", 0.1526, 0.3042, 0.5789], ["O", 0.551, 0.8466, 0.1142], ["O", 0.9501, 0.7732, 0.3129], ["O", 0.4241, 0.3697, 0.0135], ["O", 0.2989, 0.2094, 0.6158], ["O", 0.349, 0.5974, 0.5083], ["In", 0.6774, 0.3876, 0.5517], ["In", 0.5157, 0.7531, 0.9604], ["O", 0.7565, 0.4774, 0.8379], ["O", 0.9214, 0.5785, 0.0059], ["In", 0.787, 0.8843, 0.829], ["In", 0.2097, 0.6967, 0.5969], ["O", 0.6188, 0.0335, 0.4812], ["In", 0.9817, 0.5069, 0.6129], ["In", 0.5454, 0.1328, 0.6107], ["In", 0.5747, 0.2702, 0.0951], ["O", 0.279, 0.1752, 0.9693], ["O", 0.5071, 0.0923, 0.0628], ["O", 0.293, 0.1019, 0.4088], ["O", 0.9755, 0.3441, 0.5289], ["In", 0.7071, 0.6191, 0.7186], ["O", 0.8024, 0.5347, 0.5747], ["O", 0.7208, 0.1754, 0.1665], ["In", 0.2992, 0.2036, 0.795], ["In", 0.1952, 0.4799, 0.8086], ["O", 0.6997, 0.7252, 0.4192], ["O", 0.3233, 0.9386, 0.2376], ["O", 0.8554, 0.7453, 0.7226], ["O", 0.6779, 0.7305, 0.8727], ["In", 0.553, 0.0599, 0.8901], ["In", 0.4085, 0.4299, 0.5813], ["O", 0.4969, 0.3635, 0.2413], ["In", 0.6763, 0.997, 0.1166], ["In", 0.6898, 0.1506, 0.3515], ["O", 0.5714, 0.4745, 0.6861], ["O", 0.5393, 0.5703, 0.9558], ["O", 0.7463, 0.3302, 0.3839], ["O", 0.9406, 0.8471, 0.9281], ["In", 0.3954, 0.7762, 0.2163], ["O", 0.1801, 0.6495, 0.8949], ["In", 0.1333, 0.8238, 0.323], ["O", 0.7141, 0.2317, 0.6421], ["In", 0.1311, 0.1414, 0.326], ["In", 0.2296, 0.5245, 0.358], ["O", 0.1962, 0.0298, 0.7592], ["In", 0.3967, 0.2563, 0.3542], ["O", 0.1052, 0.7853, 0.7358], ["O", 0.508, 0.2841, 0.5149], ["O", 0.8759, 0.9906, 0.1401], ["In", 0.5171, 0.6633, 0.4606], ["O", 0.1365, 0.2919, 0.7753], ["In", 0.6921, 0.8784, 0.5372], ["In", 0.2348, 0.0357, 0.5737], ["O", 0.6097, 0.2657, 0.9074], ["In", 0.7641, 0.2875, 0.8217], ["O", 0.7153, 0.0094, 0.9401], ["In", 0.925, 0.6546, 0.1741], ["O", 0.0815, 0.7437, 0.1298], ["O", 0.9292, 0.0094, 0.7043], ["O", 0.2744, 0.4861, 0.1786], ["O", 0.5895, 0.7352, 0.6178], ["In", 0.5154, 0.4183, 0.8544], ["O", 0.1707, 0.4994, 0.6255], ["O", 0.0306, 0.1014, 0.9947], ["In", 0.9301, 0.3809, 0.3493], ["O", 0.7595, 0.7043, 0.1211], ["O", 0.254, 0.6972, 0.3049], ["O", 0.2662, 0.2027, 0.2083], ["O", 0.5307, 0.6229, 0.2521], ["In", 0.2554, 0.3221, 0.0747], ["O", 0.5164, 0.1309, 0.2999], ["O", 0.4133, 0.9792, 0.5747], ["In", 0.9888, 0.8554, 0.6207], ["O", 0.57, 0.4948, 0.4512], ["O", 0.8591, 0.2962, 0.9856], ["In", 0.4589, 0.5141, 0.1213], ["O", 0.3332, 0.7601, 0.7163], ["O", 0.0522, 0.516, 0.3547], ["O", 0.0693, 0.9817, 0.265], ["In", 0.4801, 0.8604, 0.6955], ["O", 0.004, 0.5188, 0.7903], ["In", 0.6546, 0.4677, 0.2902], ["In", 0.7271, 0.5729, 0.9953], ["O", 0.0026, 0.2507, 0.2431]]}, "structure_after_r2scan": {"lattice_angstrom": [[11.601, -0.189, 0.01], [-0.189, 11.128, -0.018], [0.01, -0.018, 11.802]], "sites_fractional": [["O", 0.4659, 0.1506, 0.7639], ["In", 0.4361, 0.9889, 0.3904], ["O", 0.6444, 0.961, 0.7058], ["O", 0.3729, 0.6877, 0.0664], ["In", 0.9758, 0.4196, 0.9499], ["O", 0.1602, 0.8635, 0.5072], ["In", 0.3262, 0.043, 0.093], ["In", 0.1989, 0.6238, 0.0665], ["In", 0.8604, 0.6725, 0.4479], ["O", 0.484, 0.8145, 0.3782], ["O", 0.2156, 0.9169, 0.0014], ["In", 0.8962, 0.9555, 0.3233], ["O", 0.0163, 0.6596, 0.5371], ["In", 0.0402, 0.9271, 0.0577], ["O", 0.7133, 0.9463, 0.2849], ["In", 0.9916, 0.6955, 0.8564], ["In", 0.6605, 0.7652, 0.2543], ["In", 0.2384, 0.8535, 0.8365], ["O", 0.8655, 0.8739, 0.5001], ["In", 0.9056, 0.1702, 0.1044], ["O", 0.4451, 0.8983, 0.8714], ["O", 0.8256, 0.5419, 0.3168], ["O", 0.92, 0.2513, 0.7401], ["O", 0.2279, 0.3422, 0.4017], ["O", 0.6685, 0.444, 0.1151], ["In", 0.8949, 0.1601, 0.5825], ["O", 0.15, 0.4351, 0.9862], ["O", 0.3568, 0.4132, 0.785], ["In", 0.0369, 0.1247, 0.815], ["O", 0.081, 0.1371, 0.5223], ["O", 0.8549, 0.1116, 0.4176], ["In", 0.1447, 0.3114, 0.5752], ["O", 0.5611, 0.843, 0.1196], ["O", 0.9562, 0.7745, 0.3204], ["O", 0.4352, 0.3618, 0.0165], ["O", 0.3035, 0.2454, 0.6148], ["O", 0.3505, 0.5735, 0.517], ["In", 0.6738, 0.3865, 0.5479], ["In", 0.5188, 0.7603, 0.9642], ["O", 0.7456, 0.4828, 0.8448], ["O", 0.9258, 0.5843, 0.0117], ["In", 0.7925, 0.8955, 0.8235], ["In", 0.2095, 0.6896, 0.587], ["O", 0.6144, 0.031, 0.4792], ["In", 0.9682, 0.5041, 0.6282], ["In", 0.5492, 0.1301, 0.6127], ["In", 0.5794, 0.2666, 0.0984], ["O", 0.2859, 0.1688, 0.9638], ["O", 0.5086, 0.0863, 0.0618], ["O", 0.2927, 0.1022, 0.4127], ["O", 0.973, 0.3558, 0.5158], ["In", 0.7015, 0.6215, 0.7249], ["O", 0.795, 0.535, 0.5862], ["O", 0.7254, 0.1738, 0.1652], ["In", 0.2989, 0.2062, 0.7932], ["In", 0.1929, 0.4839, 0.8102], ["O", 0.6928, 0.7301, 0.4245], ["O", 0.318, 0.9281, 0.239], ["O", 0.855, 0.7453, 0.7229], ["O", 0.6807, 0.7401, 0.8757], ["In", 0.5515, 0.0704, 0.89], ["In", 0.407, 0.4159, 0.6044], ["O", 0.496, 0.3643, 0.2408], ["In", 0.686, 0.9911, 0.1108], ["In", 0.6893, 0.14, 0.3466], ["O", 0.5692, 0.4662, 0.6901], ["O", 0.5448, 0.5742, 0.9629], ["O", 0.741, 0.324, 0.3828], ["O", 0.9446, 0.8562, 0.9216], ["In", 0.399, 0.7661, 0.2251], ["O", 0.1791, 0.6599, 0.8961], ["In", 0.1428, 0.8315, 0.3183], ["O", 0.7135, 0.2324, 0.642], ["In", 0.1379, 0.162, 0.3283], ["In", 0.2106, 0.5098, 0.3307], ["O", 0.1964, 0.0326, 0.7517], ["In", 0.3976, 0.2587, 0.3538], ["O", 0.1032, 0.7776, 0.7287], ["O", 0.5041, 0.2814, 0.5121], ["O", 0.8829, 0.9842, 0.1382], ["In", 0.511, 0.6587, 0.4694], ["O", 0.1374, 0.2891, 0.7754], ["In", 0.693, 0.8817, 0.541], ["In", 0.2331, 0.0374, 0.5723], ["O", 0.6175, 0.2622, 0.9095], ["In", 0.7673, 0.2916, 0.8177], ["O", 0.7139, 0.0133, 0.9364], ["In", 0.9371, 0.6432, 0.1888], ["O", 0.0896, 0.7504, 0.1381], ["O", 0.9246, 0.0086, 0.7076], ["O", 0.2808, 0.486, 0.1669], ["O", 0.5866, 0.7336, 0.6229], ["In", 0.5225, 0.4169, 0.8613], ["O", 0.162, 0.4991, 0.6327], ["O", 0.0313, 0.1074, 0.9888], ["In", 0.9213, 0.3797, 0.3428], ["O", 0.7732, 0.7031, 0.1345], ["O", 0.2547, 0.6904, 0.3241], ["O", 0.2708, 0.1956, 0.2006], ["O", 0.5296, 0.6233, 0.2519], ["In", 0.2619, 0.317, 0.0676], ["O", 0.5139, 0.1279, 0.2981], ["O", 0.4096, 0.983, 0.579], ["In", 0.9912, 0.853, 0.6196], ["O", 0.5773, 0.4959, 0.4484], ["O", 0.8592, 0.2904, 0.979], ["In", 0.4627, 0.5142, 0.1198], ["O", 0.3289, 0.7564, 0.7096], ["O", 0.0435, 0.5094, 0.2696], ["O", 0.0734, 0.9935, 0.2719], ["In", 0.4779, 0.8607, 0.697], ["O", 0.0004, 0.5151, 0.7995], ["In", 0.653, 0.466, 0.2919], ["In", 0.7327, 0.5818, 0.0014], ["O", 0.9976, 0.2479, 0.2429]]}, "notes_on_the_results": {"known_limit": "Against 12 measured cases on GaN and SiC, ten of this method's conduction edges were within about 0.8 eV, as often high as low. MgO's was about 3 eV too low, and that of an oxide of Al and Ti 1.5 eV too high. So a change in the barrier for electrons between insulators was no better than predicting none. "}, "run_times": ["r²SCAN and HSE06 on the channel's crystal in our DFT code (8 atoms): 8 s on 16 vCPUs (Intel Xeon).", "melt, quench and vibrations of the glass with PET-MAD, 6 runs (115 atoms): 1,498 to 3,510 s each on 4 vCPUs (AMD EPYC, Intel Xeon).", "r²SCAN relaxation of the glass in our DFT code, 6 runs (115 atoms): 99 to 531 s each on 16 vCPUs (AMD EPYC, Intel Xeon).", "levels of the glass in our DFT code, once with HSE06 and twice with dielectric-dependent PBE0, 6 runs (115 atoms): 359 to 813 s each on 16 vCPUs (AMD EPYC, Intel Xeon).", "melt and quench of the insulator on the channel with PET-MAD, 10 runs (290 atoms): 817 to 3,696 s each on 16 vCPUs (AMD EPYC, Intel Xeon).", "r²SCAN relaxation of the stack in our DFT code, 10 runs (386 atoms): 225 to 794 s each on 16 vCPUs (AMD EPYC, Intel Xeon)."]}